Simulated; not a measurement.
{"series": "La in place of the oxide's cation, in a stack of amorphous Al₂O₃ between TiN(001) electrodes, by its depth", "what_changes": "its depth", "about": "These values are gathered from the members' own records, and the series may have further members that aren't given here. A pair of members is compared in the methods that have both. The methods disagree on it if two put it in opposite orders, each by more than any stated margin, and it's otherwise too close to tell if one is within that margin. Signs are counted likewise. A percentage is null where the mean size is within the margin. Agreement between methods doesn't show that they're right.", "quantities": [{"quantity": "the formation energy at the electrode's Fermi level, with atoms from their elements, in eV", "methods_and_checks": ["Plane-wave PAW DFT, with waves that fade out about a cutoff of 510 eV and end at 561, a shifted 2×2×1 k-mesh and 0.2 eV of Gaussian smearing, extrapolated to none. The meta-GGA r²SCAN relaxed all the atoms, and so did the screened hybrid HSE06 for a defect that was put over 3.5 Å into the oxide. The other values, with the meta-GGA LAK's and the GGA PBEsol's, are single points on r²SCAN's structures. Each functional's last run had a search for lower electronic states, and a free spin unless a note says otherwise. A hybrid gives the oxide the widest gap of these, and is the least suited to the metal. Against 10 measured barriers for electrons, in stacks with stoichiometric interfaces, HSE06 was 1.34 eV off on average (42% of their size), mostly too low. That failed our check, as it did no better between like cases than predicting no change. Against 8 measured barriers for electrons, in stacks with oxidised interfaces, HSE06 was 0.80 eV off on average (25% of their size), mostly too low. That failed our check, as it did no better between like cases than predicting no change. A defect's shift of the barrier had the measured sign in 9 of 9 cases in HSE06, as a median over sites, though 7 of those medians were under 0.1 eV. No formation energy or size of a shift was checked. The members also differ in their sites' own bonding. The cell is neutral, so any charge on the defect comes from the electrodes, whose Fermi level sets it. Every value is for this cell's 8.6 × 10¹³ defects per cm², with no correction to a lone defect. Inside the oxide that density favours smaller charges, lowers a positive defect's levels and raises a negative one's. No value has vibrations or temperature. In r²SCAN this glass's bands lie about 0.6 eV lower in its middle than near its faces, which a charged defect feels, and which the given edges average out. "], "members": [{"member": "3.0 Å from the electrode's outer plane at interface 1, where Al134 had four O", "note": "In r²SCAN the bonding also changed over 5 Å from the defect (6 bonds), which is particular to this model, and the bands' shifts include that dipole. Atoms there moved by up to 1.0 Å, so in another cell the energy could differ by half an eV or more. So the bands' shifts may include about that much of the stack's own rearrangement.", "HSE06": -0.77, "LAK": -0.39, "r²SCAN": -0.6, "PBEsol": -0.7}, {"member": "8.5 Å from the electrode's outer plane at interface 1, in the amorphous Al₂O₃, where Al211 had four O", "note": "Its charge state is 0 in HSE06, LAK and r²SCAN. In r²SCAN O199 and O285 have moved in a chain, so in effect one O has left its site, 7.9 Å from the electrode's outer plane at interface 1, in the amorphous Al₂O₃, for a place 1.1 Å away and 8.3 Å from the electrode's outer plane at interface 1, in the amorphous Al₂O₃. So the values are of the defect together with that rearrangement. In HSE06 and r²SCAN the bonding also changed over 5 Å from the defect (7 bonds), which is particular to this model, and the bands' shifts include that dipole. Atoms there moved by up to 0.9 Å, so in another cell the energy could differ by half an eV or more.", "HSE06": -0.35, "LAK": -0.28, "r²SCAN": -0.3}], "agreement": {"margin": 0.05, "all methods": {"on_each_member's_sign": {"agree": 2, "disagree": 0}, "on_each_pair's_order": {"agree": 1, "disagree": 0}}, "LAK against HSE06": {"on_each_member's_sign": {"agree": 2, "disagree": 0}, "on_each_pair's_order": {"agree": 1, "disagree": 0}, "mean_difference": 0.225, "mean_absolute_difference_as_percent_of_the_mean_size": 40.2, "mean_absolute_difference_in_changes_between_members_as_percent_of_their_mean_size": 73.8}, "r²SCAN against HSE06": {"on_each_member's_sign": {"agree": 2, "disagree": 0}, "on_each_pair's_order": {"agree": 1, "disagree": 0}, "mean_difference": 0.11, "mean_absolute_difference_as_percent_of_the_mean_size": 19.6, "mean_absolute_difference_in_changes_between_members_as_percent_of_their_mean_size": 28.6}}}]}